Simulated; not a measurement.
{"formula": "CrPO4", "space_group": "Imma", "property": "orbital make-up of the electronic states", "method": {"name": "r²SCAN+U (U = 1 eV on Cr), with Löwdin's projections of the states", "program": "our DFT code", "known_error": "In our tests on eleven compounds of Cr to Ni, VASP's U, which acts on other orbitals than our DFT code's, gave the d states 1 to 9 points more of the valence edge, in one made the lowest empty state another band's, and moved the d states' centre up by up to 0.4 eV and the anion's p down by up to 0.6 in the five where those were compared, while another choice of orbitals often changes a share by 10 to 60% of itself."}, "notes": ["Our DFT code projects the states on free atoms' orbitals, made orthogonal by Löwdin's method, and our own script averages over energy, so counts and shares are approximate.", "A shell's centre is the mean energy of the middle 80% of its filled states, over all its element's atoms, and its marks are the means around their 10% and 90% points. Its count includes its share of the bonds, so a formally empty shell has one too.", "What a shell has below the lowest energy that is counted, as in the 2s bands of N, O and F, is left out, so its count can be short.", "Energies are from the valence-band top, and states are counted down to −12 eV. A shell may have gaps between its marks, so its centre is a mean and needn't be a level. Weight in a distant band can pull a mark far out, and the centre too.", "The U lowers the filled states of the shell that it acts on and raises the empty ones, so these figures depend on its size.", "The shares of the highest filled and the lowest empty state are means over any states that are degenerate with them. Those within 0.3 eV can differ, since a flatter band nearby can outweigh that state.", "The rest of the states lies in shells that aren't named, such as most elements' outer s, or in no orbital, as between the atoms. Most metals' empty p shells aren't projected on, so their neighbours' counts and shares take in part of that weight.", "The remaining notes are on the crystal's structure and ground state.", "In our tests on oxides, the gap in r²SCAN with a U missed measured ones by 0.5 eV on average, and was about as often too wide as too narrow.", "r²SCAN+U can choose the wrong magnetic order, or give one to a crystal that really has none."], "values": {"filled_shells": {"Cr 3d": {"electrons_per_atom": 4.0, "centre_eV": -2.5, "lower_mark_eV": -6.2, "upper_mark_eV": -0.4}, "P 3p": {"electrons_per_atom": 1.0, "centre_eV": -5.97, "lower_mark_eV": -7.2, "upper_mark_eV": -2.5}, "O 2p": {"electrons_per_atom": 5.0, "centre_eV": -3.86, "lower_mark_eV": -7.3, "upper_mark_eV": -1.3}}, "shares_within_0.3_eV_of_the_valence_band_top_percent": {"O 2p": 50, "Cr 3d": 46, "P 3p": 1, "the rest": 3}, "shares_within_0.3_eV_of_the_conduction_band_bottom_percent": {"Cr 3d": 72, "O 2p": 15, "P 3p": 1, "the rest": 13}, "shares_of_the_highest_filled_state_percent": {"O 2p": 54, "Cr 3d": 43, "the rest": 3}, "shares_of_the_lowest_empty_state_percent": {"Cr 3d": 74, "O 2p": 10, "P 3p": 1, "the rest": 15}}, "structure": {"cell": {"a": 10.451, "b": 12.935, "c": 6.316}, "sites": [["Cr", "4a", 0, 0, 0], ["Cr", "8g", 0.25, 0.1343, 0.25], ["P", "4e", 0, 0.25, 0.0823], ["P", "8g", 0.25, 0.5732, 0.25], ["O", "8h", 0, 0.1506, 0.9563], ["O", "8i", 0.1223, 0.25, 0.2271], ["O", "16j", 0.1389, 0.0096, 0.2151], ["O", "16j", 0.224, 0.1362, 0.5557]], "relaxed_in": "r²SCAN+U (U = 1 eV on Cr)", "starting_structure": "a measured one from the Crystallography Open Database"}, "ground_state": {"method": "r²SCAN+U", "program": "our DFT code", "energy_above_hull_meV_per_atom": 0, "magnetic_order": "antiferromagnetic"}, "run_times": {"this_property": ["Our DFT code, r²SCAN+U single point with density of states (72 atoms, 36 k-points, 270-point k-mesh for the density of states, spin-polarised): 4.2 min on 16 vCPUs (AMD EPYC)."]}}